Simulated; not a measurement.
{"formula": "Cs2NaYF6", "space_group": "Fm-3m", "property": "Seebeck coefficient against doping and temperature", "of": {"carriers": "electrons"}, "method": {"name": "Boltzmann equation at a constant relaxation time, on r²SCAN's bands with spin–orbit coupling", "program": "The DFT code and BoltzTraP2 26.3.1", "known_error": "In our only tests with gaps over 1 eV in r²SCAN, on three oxides and TiCoSb, whose gaps reach 2.2 eV, it fell short of all 14 measured coefficients, typically by a third."}, "notes": ["BoltzTraP2 interpolated the bands from 36 k-points that symmetry leaves distinct, and misses further points near the edges by about 2 meV.", "Each mass is that of one parabolic band with as many electrons and the same conductivity or Seebeck coefficient.", "While one sign of carrier conducts, the coefficient depends on how the relaxation time changes with energy, and not on its length. The second set of values has scattering in proportion to the density of states, which in doped crystals missed measurements by more, nearly always falling short, and sometimes had the wrong sign.", "The highest power factor is sought among the dopings of 10¹⁷ to 10²¹ per cm³ that give the coefficient the carriers' own sign, and leave the Fermi level within 0.5 eV of the gap.", "Doping only moves the Fermi level in the static crystal's bands, which is crude at 10²¹ per cm³. Phonon drag and polarons are left out, and whether the crystal can be so doped or so heated isn't calculated.", "The remaining notes are on the crystal's structure and ground state.", "The gap of a halide in r²SCAN is typically 25 to 35% too narrow, by our tests."], "caution": "Some of these results are doubtful; see the notes after them.", "structure": {"cell": {"a": 9.025}, "sites": [["Cs", "8c", 0.25, 0.25, 0.25], ["Na", "4a", 0, 0, 0], ["Y", "4b", 0.5, 0.5, 0.5], ["F", "24e", 0.2589, 0, 0]], "relaxed_in": "r²SCAN", "starting_structure": "a calculated one from the Materials Project"}, "values": {"net_doping_per_cm3": [1e+18, 1e+19, 1e+20, 1e+21], "seebeck_coefficient_microvolt_per_K": {"300 K": [-394, -204, -64, null], "600 K": [-484, -289, -117, null], "900 K": [-537, -341, -158, null]}, "seebeck_coefficient_with_scattering_by_density_of_states_microvolt_per_K": {"300 K": [-345, -162, -40, null], "600 K": [-435, -242, -80, null], "900 K": [-487, -291, -114, null]}, "conductivity_over_relaxation_time_1e18_per_ohm_m_s": {"300 K": [0.06, 0.6, 5.7, null], "600 K": [0.058, 0.58, 5.6, null], "900 K": [0.056, 0.56, 5.4, null]}, "fermi_level_above_the_conduction_band_bottom_eV": {"300 K": [-0.05, 0.02, 0.16, null], "600 K": [-0.16, -0.04, 0.15, null], "900 K": [-0.29, -0.11, 0.12, null]}, "conductivity_mass_in_electron_masses": {"300 K": [0.47, 0.47, 0.49, null], "600 K": [0.48, 0.49, 0.5, null], "900 K": [0.5, 0.5, 0.52, null]}, "seebeck_mass_in_electron_masses": {"300 K": [0.46, 0.46, 0.47, null], "600 K": [0.46, 0.47, 0.47, null], "900 K": [0.47, 0.47, 0.47, null]}, "highest_power_factor_over_relaxation_time_1e10_W_per_m_K2_s": {"300 K": 2.8, "600 K": 7.7, "900 K": 14}, "doping_at_that_power_factor_per_cm3": {"300 K": 3e+19, "600 K": 8e+19, "900 K": 1e+20}, "seebeck_coefficient_at_that_power_factor_microvolt_per_K": {"300 K": -130, "600 K": -134, "900 K": -140}, "gap_of_these_bands_eV": 8.08}, "ground_state": {"method": "r²SCAN", "program": "dft", "energy_above_hull_meV_per_atom": 0, "magnetic_order": "none"}, "notes_on_the_results": {"notes": ["The bands have a gap of 8.08 eV, against a gap of 8.10 eV without spin–orbit coupling.", "Within 0.3 eV of their bottom, the conduction bands have minima at Γ (one valley).", "A null Seebeck coefficient at one doping is where the Fermi level would lie over 0.5 eV beyond the gap, which wasn't calculated."]}, "run_times": {"this_property": ["r²SCAN+SOC single point with band energies, 2 runs (10 atoms, 4×4×4 k-mesh): 6 s (bands at 16 k-points) and 9 s (bands at 34 k-points) on 16 vCPUs (AMD EPYC).", "r²SCAN+SOC single point with band energies (10 atoms, 4×4×4 k-mesh, bands at 10 k-points): 12 s on 4 vCPUs (AMD EPYC).", "BoltzTraP2, band interpolation and Boltzmann transport (10 atoms, 21 bands, 36 irreducible k-points): 10 s on 4 vCPUs (Intel Xeon).", "BoltzTraP2, band interpolation and search for valleys (10 atoms, 21 bands, 36 irreducible k-points): 4 s on 4 vCPUs (Intel Xeon).", "Together these used 5.7 vCPU-minutes."]}}